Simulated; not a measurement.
{"formula": "Cu3Sb", "space_group": "P6_3/mmc", "property": "relaxed structure and formation energy", "method": {"name": "r²SCAN", "program": "dft", "known_error": "On compounds other than oxides and halides in our tests, it missed measured formation enthalpies by 0.06 eV per atom and volumes by 1.6% on average. Its competing phases and elements may have used any of our builds. Put on one zero, their energies agreed within 0.13 meV per atom in nine of ten, but about one magnetic run in fifty ended in another state."}, "notes": ["A learned potential took the relaxation's first steps, and DFT finished it. No distortion of lower symmetry was looked for, except any that an order of spins or orbitals brings, so the crystal may be unstable against one.", "The values with spin–orbit coupling rest on a further run, with no atom moved. All the others leave it out.", "The hull is built from a list of measured and predicted phases of these elements, in the same method. Most of those were relaxed by a learned potential and then loosely by DFT, which in a few left the potential's cell as it was.", "In our tests the cohesive energies of 22 transition metals missed by 0.4 eV per atom on average, and a compound carries its elements' errors in proportion.", "The states at the Fermi level are averaged over about 0.1 eV.", "The formation energy is relative to fcc Cu and rhombohedral Sb."], "values": {"formation_energy_eV_per_atom": 0.089, "energy_above_hull_meV_per_atom": 89, "cohesive_energy_eV_per_atom": 3.47, "band_gap_eV": 0.0, "states_at_fermi_level_per_eV_per_atom": 0.24, "unenhanced_sommerfeld_coefficient_mJ_per_K2_per_mol_of_atoms": 0.56, "density_g_per_cm3": 8.9, "volume_Å3_per_atom": 14.57, "magnetic_order": "none", "formation_energy_with_spin_orbit_eV_per_atom": 0.092, "band_gap_with_spin_orbit_eV": 0.0, "states_at_fermi_level_with_spin_orbit_per_eV_per_atom": 0.24, "dimensions_of_bonding": 3, "is_polar": false, "nearest_neighbours_Å": {"Cu–Cu": 2.56, "Cu–Sb": 2.76}, "neighbours": {"Cu": "8 Cu (2 at 2.56, 4 at 2.58 and 2 at 3.08 Å) and 4 Sb (2 at 2.76 and 2 at 2.82 Å) [anticuboctahedron]", "Sb": "12 Cu (6 at 2.76 and 6 at 2.82 Å) [anticuboctahedron]"}, "shortest_distances_of_other_pairs_Å": {"Sb–Sb": 3.88}, "lowest_mixture_of_other_formulas": [{"formula": "Cu", "share_of_atoms": 0.75}, {"formula": "Sb", "share_of_atoms": 0.25}], "energy_above_that_mixture_meV_per_atom": 89}, "measured": ["Measured on SbCu3 (phase not stated): formation enthalpy -2.5 kcal/mol (298 K).", "Measured on SbCu3 (phase not stated): formation enthalpy -2.5 kcal/mol, or -0.0271 eV/atom (298 K)."], "structure": {"cell": {"a": 5.638, "c": 4.233}, "sites": [["Cu", "6h", 0.8487, 0.6974, 0.25], ["Sb", "2c", "1/3", "2/3", 0.25]], "relaxed_in": "r²SCAN", "before_relaxation": {"source": "a calculated one from the Alexandria database", "space_group": "P6_3/mmc", "cell": {"a": 5.779, "c": 4.182}, "sites": [["Cu", "6h", 0.849, 0.698, 0.25], ["Sb", "2c", "1/3", "2/3", 0.25]]}}, "notes_on_the_results": {"notes": ["Another structure of this formula, one built by analogy with a form of Cu₃As, in space group I-43d, lies 1 meV per atom above the crystal, which counts as a tie, and its volume is about 6% larger.", "Another structure of this formula, one from the Materials Project in space group Pmmn, lies 12 meV per atom above the crystal.", "No lower state came from starting with parallel spins.", "Its electrons could fill whole bands, but these overlap the next by at least 1.74 eV."]}, "run_times": {"relaxation_and_ground_state": ["The learned potential PET-MAD, first guess at the structure, which DFT may not use (8 atoms): 13 s on 4 vCPUs (AMD EPYC).", "r²SCAN single point, 5 runs (8 atoms): from 8 s (96 k-points, spin-polarised) to 18 s (972 k-points) on 4 vCPUs (Intel Xeon), summing to 62 s.", "r²SCAN relaxation (8 atoms, 441 k-points, 6 steps): 18 s on 4 vCPUs (Intel Xeon).", "r²SCAN relaxation (8 atoms, 972 k-points, 4 steps): 5 s on 16 vCPUs (AMD EPYC).", "r²SCAN single point with band energies (8 atoms, 441 k-points, bands at 171 k-points): 19 s on 4 vCPUs (Intel Xeon).", "r²SCAN single point with density of states (8 atoms, 175 k-points, 1,400-point k-mesh for the density of states): 11 s on 4 vCPUs (Intel Xeon).", "r²SCAN+SOC single point with density of states (8 atoms, 175 k-points, 1,400-point k-mesh for the density of states): 14 s on 16 vCPUs (Intel Xeon).", "Together these used 13 vCPU-minutes."]}}